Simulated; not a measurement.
{"formula": "Mn5Sn", "space_group": "Cmmm", "property": "electric field gradients and quadrupole couplings", "method": {"name": "r²SCAN", "program": "dft", "known_error": "In our tests on 74 crystals, none a known magnet or with a U, 83 quadrupole couplings lay typically 10% from the measured ones, but small ones can be far off, and in four salts with nearly degenerate d orbitals Fe's Mössbauer splittings were mostly 1.6 to 3 times too large."}, "notes": ["The gradients are for atoms at rest. Vzz is the tensor's principal value of largest size. A coupling is the size of eQVzz/h, for the isotope's tabulated quadrupole moment Q (Stone, IAEA, INDC(NDS)-0833, 2021). A site's number counts its element's sites in the structure's order.", "Spin–orbit coupling is left out, which can move the gradients at and beside Sn. In our tests it moved some heavy elements' by next to nothing, and Bi's in Bi₂Se₃ by over half.", "The gradients are those of the magnetic state, whose order, uneven filling of the orbitals or slight distortion can give a site a gradient or an asymmetry that the structure's symmetry forbids. Where it makes a site's atoms differ, the largest is given. An NQR line leaves out the hyperfine field of that order, which would split it.", "The remaining notes are on the crystal's structure and ground state.", "r²SCAN can give a metal moments that are too large, or that the real one lacks, and can choose the wrong order.", "r²SCAN's large moments on Mn made several metals' volumes over 5% too large in our tests."], "caution": "Some of these results are doubtful; see the notes after them.", "values": {"sites": {"Mn1": {"Vzz_1e21_V_per_m2": -1.68, "asymmetry": 0.16, "Vzz_axis": "along b", "isotope": "55Mn", "quadrupole_coupling_size_MHz": 13.4, "highest_NQR_line_MHz": 3.99}, "Mn2": {"Vzz_1e21_V_per_m2": 1.6, "asymmetry": 0.78, "Vzz_axis": "along c", "isotope": "55Mn", "quadrupole_coupling_size_MHz": 12.7, "highest_NQR_line_MHz": 3.5}, "Mn3": {"Vzz_1e21_V_per_m2": 1.58, "asymmetry": 0.24, "Vzz_axis": "along a", "isotope": "55Mn", "quadrupole_coupling_size_MHz": 12.6, "highest_NQR_line_MHz": 3.74}, "Sn": {"Vzz_1e21_V_per_m2": 1.95, "asymmetry": 0.47}}}, "structure": {"cell": {"a": 4.06, "b": 11.736, "c": 4.064}, "sites": [["Mn", "2a", 0, 0, 0], ["Mn", "4i", 0, 0.3273, 0], ["Mn", "4j", 0, 0.1759, 0.5], ["Sn", "2c", 0.5, 0, 0.5]], "relaxed_in": "r²SCAN", "starting_structure": "a calculated one from the Alexandria database"}, "ground_state": {"method": "r²SCAN", "program": "dft", "energy_above_hull_meV_per_atom": 0, "magnetic_order": "antiferromagnetic"}, "notes_on_the_results": {"notes": ["By Löwdin's projections, Mn1's d orbitals hold 5.52 electrons, and dxy + dx²−y² − (dxz + dyz)/2 − dz² is +0.10, with z along the axis of Vzz; Mn2's d orbitals hold 5.60 electrons, and dxy + dx²−y² − (dxz + dyz)/2 − dz² is +0.03, with z along the axis of Vzz; Mn3's d orbitals hold 5.60 electrons, and dxy + dx²−y² − (dxz + dyz)/2 − dz² is +0.03, with z along the axis of Vzz. These counts move charge from anions to cations, so they compare only between sites with like neighbours, and to about 0.03 electron. A positive imbalance makes Vzz more positive, but uneven p orbitals, which aren't counted, often outweigh it.", "At Sn, a coarser mesh of k-points may change the gradient by up to a quarter, or by 0.04 × 10²¹ V/m² where it is small."]}, "run_times": {"this_property": ["r²SCAN single point with electric field gradients, 2 runs (12 atoms, spin-polarised): 30 s (432 k-points) and 44 s (968 k-points) on 16 vCPUs (AMD EPYC).", "r²SCAN single point (12 atoms, 432 k-points, spin-polarised): 32 s on 16 vCPUs (AMD EPYC).", "Together these used 28 vCPU-minutes."]}}